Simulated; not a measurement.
{"material": "amorphous Ge₃₅Sn₁₂S₅₃", "family": "infrared chalcogenide glasses", "design": {"base": "S", "second": "Ge", "second_percent": 35, "third": "Sn", "third_percent": 12, "fourth": null, "fourth_percent": 0}, "nominal_atomic_percent": {"Ge": 35.0, "S": 53.0, "Sn": 12.0}, "method": "One cell of this glass, which learned potentials quenched from the melt and DFT then relaxed. One cell's values scatter about the glass's. The melts were cooled under a load, which was chosen to bring six trial glasses near their measured densities. So fast a quench leaves more disorder than a real glass has, and the composition may really crystallise or unmix. VASP then calculated the cells in r²SCAN+rVV10 at one k-point, without spin. A cell counts as relaxed if no force is over 0.15 eV/Å. A learned potential proposes how the ions follow a strain or a field, and directions in which it slides are pinned. That can leave one cell's modulus a fifth too high. The moduli are Voigt's averages, an upper bound. Neighbours are counted within 0.4 Å of the sum of their covalent radii but not across four-membered rings, and their means are over the atoms. The mean bond length averages each kind of bond's median. The formation energy is from the elements' crystals and molecules, whose runs had their own cutoff and k-meshes, with no correction. The electrons' responses are plain r²SCAN's. The spectrum is of independent electrons on a finer mesh, with the empty bands raised by HSE06's shift. Tauc's line is fitted where α is 100,000 to 400,000 per cm. The index is at 1550 nm, from that spectrum alone. The index leaves out the defects' absorption, below the Tauc gap or under 0.25 eV in r²SCAN. A nearly gapless cell's index can be a fifth from the others'.", "check_against_measurements": {"summary": "Against measurements on chalcogenide films and glasses, this method's mean error, and its root-mean-square error in a change, were: density 3% low and 4% (32 cases, and 1 with no value); Young's modulus 14% low and 20% (32 cases); index 7% high and 11% (18 cases); dielectric constant κ 4% high and 24% (8 cases, and 2 with no value); Tauc gap 22% low and 29% (27 cases). Over amorphous materials of all sorts, they were 1% high and 2% for 50 bond lengths, and 1% high and 13% for 53 coordination numbers. Between like materials the Tauc gap did no better than predicting no change. There were too few cases to judge dielectric constant κ. No formation energy or thermal conductivity was compared.", "properties": {"density": {"bar": "met", "least_change_taken_as_resolved": "10%"}, "Young's modulus": {"bar": "missed, with an error in a change of 20%, against a bar of 13% and 44% for predicting no change", "least_change_taken_as_resolved": "22%"}, "refractive index": {"bar": "missed, with an error in a change of 11%, against a bar of 3.5% and 22% for predicting no change", "least_change_taken_as_resolved": "13%"}, "mean bond length": {"bar": "missed, with an error in a change of 2.7% among films, against a bar of 2% and 22% for predicting no change", "least_change_taken_as_resolved": "4%"}, "mean coordination number": {"bar": "missed, with an error in a change of 13% (15% among films), against a bar of 10% and 69% for predicting no change", "least_change_taken_as_resolved": "17%"}}, "failed": {"Tauc gap, between like materials": "an error in a change of 29%, against a bar of 9% and 24% for predicting no change"}}, "atoms_in_the_cell": {"Ge": 35, "S": 53, "Sn": 12}, "density_g_per_cm3": 3.838, "youngs_modulus_gpa": 29.673, "mean_coordination": 2.92, "mean_bond_length_angstrom": 2.419, "formation_energy_ev_per_atom": -0.253, "bulk_modulus_gpa": 22.813, "shear_modulus_gpa": 11.562, "failures": [], "structure_from_the_learned_potential": {"cubic_cell_side_angstrom": 13.409, "positions_angstrom": {"Ge": [[0.731, 8.549, 3.979], [2.309, 4.692, 4.089], [3.71, 12.073, 6.663], [11.507, 9.748, 6.082], [11.29, 10.458, 2.02], [8.66, 3.701, 2.604], [3.325, 10.896, 10.169], [4.828, 8.049, 6.216], [9.909, 2.758, 8.535], [0.541, 7.0, 10.742], [1.352, 8.827, 7.753], [8.039, 12.448, 12.539], [12.794, 11.449, 10.407], [10.446, 4.725, 11.531], [8.761, 10.718, 4.704], [0.536, 4.764, 0.023], [5.624, 10.439, 6.219], [11.192, 13.202, 12.802], [10.889, 6.411, 9.581], [2.526, 3.292, 0.491], [3.977, 7.684, 2.854], [4.173, 2.099, 6.944], [8.623, 1.328, 5.461], [4.808, 2.665, 3.621], [2.02, 10.166, 1.204], [5.463, 6.517, 13.182], [11.65, 3.067, 4.678], [1.456, 11.161, 7.074], [1.15, 13.227, 0.08], [6.093, 9.098, 11.099], [4.827, 4.234, 0.306], [5.622, 13.068, 4.156], [12.385, 4.972, 1.972], [3.064, 5.089, 8.712], [9.329, 4.969, 0.416]], "S": [[5.887, 0.902, 2.376], [5.401, 6.935, 4.38], [2.341, 6.283, 2.337], [1.484, 6.682, 12.737], [13.062, 1.168, 4.74], [9.263, 0.673, 0.036], [6.272, 10.89, 3.958], [2.142, 3.251, 7.496], [11.41, 8.074, 4.424], [8.867, 7.701, 9.695], [6.574, 0.38, 6.01], [3.975, 0.084, 8.372], [8.89, 11.525, 10.7], [0.577, 5.483, 9.11], [11.959, 7.823, 11.102], [11.095, 3.127, 2.311], [2.627, 1.322, 12.767], [5.077, 6.973, 10.988], [5.415, 10.08, 9.1], [8.941, 4.574, 7.613], [8.931, 5.576, 4.089], [12.676, 0.878, 0.751], [0.55, 12.588, 8.517], [12.011, 2.609, 7.823], [5.7, 4.388, 2.34], [6.032, 13.139, 11.879], [9.648, 12.83, 4.528], [7.853, 10.471, 6.972], [7.776, 6.456, 12.904], [7.557, 10.911, 0.652], [12.657, 8.212, 7.461], [1.206, 11.557, 12.058], [2.645, 7.471, 6.449], [5.65, 3.35, 8.454], [10.928, 6.561, 1.199], [3.004, 4.094, 10.92], [2.46, 2.687, 2.683], [1.984, 8.626, 9.887], [9.456, 2.805, 10.712], [11.311, 11.015, 13.173], [0.143, 10.85, 5.157], [5.315, 8.265, 1.165], [3.451, 13.072, 4.694], [13.296, 4.939, 4.099], [11.918, 0.192, 10.768], [1.722, 12.412, 2.093], [6.28, 3.272, 12.314], [3.014, 9.603, 3.482], [13.326, 9.227, 1.826], [4.2, 9.953, 12.113], [12.53, 3.741, 12.038], [6.217, 6.843, 7.567], [9.005, 0.861, 7.826]], "Sn": [[8.579, 7.891, 7.215], [12.656, 12.73, 3.038], [9.318, 8.002, 2.924], [10.862, 5.784, 5.94], [0.849, 2.827, 9.817], [4.628, 2.156, 10.591], [8.804, 9.202, 12.054], [7.148, 5.207, 10.418], [5.064, 11.732, 0.482], [6.755, 12.484, 9.232], [11.698, 0.09, 6.981], [6.719, 4.403, 6.281]]}}, "structure_relaxed_by_dft": {"cubic_cell_side_angstrom": 13.483, "positions_angstrom": {"Ge": [[0.167, 8.545, 4.255], [2.415, 4.852, 4.032], [3.589, 12.152, 6.428], [11.717, 10.108, 6.456], [11.392, 10.606, 1.94], [8.974, 3.58, 2.821], [4.075, 11.613, 10.743], [4.79, 8.238, 6.314], [9.84, 2.728, 8.665], [0.56, 7.155, 10.714], [1.398, 8.972, 7.856], [7.948, 12.298, 12.472], [12.884, 11.5, 10.259], [10.56, 4.761, 11.669], [8.682, 10.775, 4.705], [0.564, 4.845, 13.463], [5.544, 10.653, 6.435], [11.124, 13.032, 12.667], [10.952, 6.381, 9.641], [2.498, 3.323, 0.518], [4.035, 7.797, 2.856], [4.13, 2.143, 6.934], [8.874, 1.295, 5.547], [4.866, 2.582, 3.572], [1.846, 10.007, 1.291], [5.563, 6.442, 13.339], [12.128, 3.418, 4.804], [1.415, 11.276, 6.969], [1.013, 13.204, 0.015], [6.059, 9.056, 11.344], [4.833, 4.183, 0.348], [5.712, 13.202, 4.135], [12.519, 5.101, 1.916], [3.056, 5.203, 8.864], [9.46, 4.888, 0.52]], "S": [[5.988, 0.819, 2.26], [5.366, 7.075, 4.484], [2.576, 6.276, 2.169], [1.487, 6.753, 12.718], [0.158, 1.828, 5.163], [9.199, 0.485, 13.287], [6.279, 10.981, 4.184], [2.185, 3.37, 7.628], [11.233, 8.471, 4.727], [8.879, 7.572, 9.776], [6.65, 0.633, 5.926], [4.004, 0.047, 8.157], [8.82, 11.325, 10.683], [0.607, 5.539, 9.171], [12.007, 7.908, 11.044], [11.435, 3.165, 2.449], [2.503, 1.321, 12.895], [5.06, 6.924, 11.192], [5.352, 10.036, 9.369], [8.837, 4.502, 7.629], [8.977, 5.514, 4.094], [12.535, 0.713, 0.533], [0.525, 12.741, 8.421], [11.959, 2.888, 8.072], [5.794, 4.312, 2.358], [5.876, 13.017, 12.036], [9.676, 12.807, 4.508], [8.673, 10.364, 7.034], [7.836, 6.258, 12.924], [7.672, 10.85, 0.666], [12.868, 8.208, 7.385], [1.201, 11.69, 11.941], [2.641, 7.577, 6.565], [5.671, 3.204, 8.477], [10.997, 6.563, 1.165], [3.007, 4.052, 11.026], [2.457, 2.762, 2.716], [1.975, 8.783, 10.008], [9.362, 2.924, 10.83], [11.27, 10.847, 13.109], [0.153, 10.996, 5.082], [5.598, 8.164, 1.274], [3.503, 13.277, 4.503], [13.48, 5.345, 3.999], [11.799, 0.059, 10.64], [1.49, 12.309, 2.006], [6.194, 3.126, 12.39], [3.044, 9.679, 3.392], [13.202, 9.098, 1.968], [4.187, 9.922, 12.399], [12.642, 3.721, 12.118], [6.156, 6.922, 7.633], [9.083, 0.787, 7.92]], "Sn": [[8.628, 7.766, 7.256], [12.479, 12.949, 3.034], [9.451, 8.767, 2.829], [10.684, 5.6, 6.012], [0.862, 2.861, 9.912], [4.538, 2.045, 10.633], [8.865, 9.109, 12.103], [7.099, 5.069, 10.519], [5.152, 11.584, 0.772], [6.926, 12.06, 8.47], [12.092, 0.537, 6.862], [6.533, 4.491, 6.361]]}}, "run_times": ["melt and quench on a learned NEP in LAMMPS, and an anneal on PET-MAD-S 1.6, 6 runs (100 atoms): 1,233 to 1,385 s each on 4 vCPUs (Intel Xeon).", "r²SCAN+rVV10 relaxation in VASP, 6 runs (100 atoms): 643 to 1,353 s each on 16 vCPUs (AMD EPYC).", "r²SCAN response to a field in VASP, 4 runs (100 atoms): 1,093 to 2,224 s each on 16 vCPUs (AMD EPYC, Intel Xeon).", "r²SCAN+rVV10 force constants in VASP, 4 runs (100 atoms): 337 to 765 s each on 16 vCPUs (AMD EPYC, Intel Xeon).", "r²SCAN+rVV10 elastic constants in VASP, 6 runs (100 atoms): 909 to 1,121 s each on 16 vCPUs (AMD EPYC, Intel Xeon).", "HSE06 levels in VASP, 4 runs (100 atoms): 138 to 397 s each on 16 vCPUs (AMD EPYC).", "r²SCAN optical spectrum in VASP, 4 runs (100 atoms): 415 to 881 s each on 16 vCPUs (AMD EPYC, Intel Xeon)."]}